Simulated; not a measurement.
{"formula": "Y3RhSe2", "space_group": "Immm", "property": "magnetic ground state among collinear orders", "method": {"name": "r²SCAN", "program": "dft", "known_error": "On metals with no moment on V to Ni or in an f shell in our tests, it told rightly whether a magnet has a net moment or is an antiferromagnet in 4 of 7, gave moments to 7 of 18 that have no magnetic order, and made weak magnets' moments several times too large. Its competing phases and elements may have used any of our builds. Put on one zero, their energies agreed within 0.13 meV per atom in nine of ten, but about one magnetic run in fifty ended in another state."}, "notes": ["The moments are spins alone, and a site's is that within a sphere whose radius is about 0.4 of its atom's shortest bond.", "A label such as Y1 counts that element's sites, in the structure's order."], "caution": "Some of these results are doubtful; see the notes after them.", "structure": {"cell": {"a": 3.967, "b": 5.831, "c": 12.571}, "sites": [["Y", "2a", 0, 0, 0], ["Y", "4i", 0, 0, 0.3511], ["Rh", "2d", 0.5, 0, 0.5], ["Se", "4j", 0.5, 0, 0.1731]], "relaxed_in": "r²SCAN", "starting_structure": "a calculated one from the Alexandria database"}, "values": {"magnetic_order": "antiferromagnetic", "kind_of_order_is_decided_in_this_method": true, "net_moment_μB_per_formula_unit": 0.0, "site_moments_μB": {"Y1": [0.13, -0.13], "Y2": [0.11, -0.11], "Rh": [0.05, -0.05]}, "list_of_orders": [{"order": "the ground state's order", "energy_meV_per_magnetic_atom": -4.5}, {"order": "parallel spins", "energy_meV_per_magnetic_atom": 0}, {"order": "no moments", "energy_meV_per_magnetic_atom": 3.6}]}, "ground_state": {"method": "r²SCAN", "program": "dft", "energy_above_hull_meV_per_atom": 59}, "notes_on_the_results": {"notes": ["By their coarse meshes of k-points, the list's energies can be several meV off.", "Spins are parallel out to 3.99 Å, and opposed in all of the Y2–Y2 pairs at 4.35 Å and in all of the Y1–Y2 pairs at 4.41 Å. The spins form (001) layers 1.9 to 2.5 Å apart, three up and three down. The pairs that Se bridges at over 140° are Y–Se–Y at 5.83 Å (168°), all parallel; and Y–Se–Y at 5.93 Å (179°), all opposed. Only some starts reach its moments, and DFT often gives such a metal moments that the real one lacks, so this one's may not be real.", "This is the lowest state found from eight collinear starts. The list's distances and energies, per Y, are from rougher runs with fewer k-points, on the structure relaxed from parallel spins. With the full k-points, and relaxed only where that promised a gain, this state lies 5.3 meV per Y below parallel spins. Relaxing this order promised next to no gain, so its structure is the one to which the parallel start relaxed."]}}